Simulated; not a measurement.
{"formula": "Sc2CoGa8", "space_group": "P4/mmm", "property": "orbital make-up of the electronic states", "method": {"name": "r²SCAN, with Löwdin's projections of the states", "program": "our DFT code", "known_error": "In our tests on 61 crystals, our DFT code and VASP agreed within 0.05 eV on a centre and 1 point on a share nine times in ten, but another choice of orbitals often changes a share by 10 to 60% of itself, and typically moves a centre by 0.1 eV, or by 0.3 for an early metal's d and 0.7 for a metal's p."}, "notes": ["Our DFT code projects the states on free atoms' orbitals, made orthogonal by Löwdin's method, and our own script averages over energy, so counts and shares are approximate.", "A shell's centre is the mean energy of the middle 80% of its filled states, over all its element's atoms, and its marks are the means around their 10% and 90% points. Its count includes its share of the bonds, so a formally empty shell has one too.", "Energies are from the Fermi level, and states are counted down to −12 eV, or −17 for Sc 3d, Ga 4s and Ga 4p. A shell may have gaps between its marks, so its centre is a mean and needn't be a level. Weight in a distant band can pull a mark far out, and the centre too.", "Densities of states are of both spins, and are converged to about 5%, except beside narrow peaks and in dips. Those at the Fermi level are averaged over about 0.1 eV, so beside a steep edge they take in its tail.", "The rest of the states lies in shells that aren't named, such as most elements' outer s, or in no orbital, as between the atoms. Most metals' empty p shells aren't projected on, so their neighbours' counts and shares take in part of that weight.", "The d shell of Sc is wide enough to take in part of the neighbours' states, so its weight in the filled states and at the Fermi level can be too high."], "structure": {"cell": {"a": 4.086, "c": 10.644}, "sites": [["Sc", "2g", 0, 0, 0.3089], ["Co", "1a", 0, 0, 0], ["Ga", "2e", 0, 0.5, 0.5], ["Ga", "2h", 0.5, 0.5, 0.3054], ["Ga", "4i", 0, 0.5, 0.1214]], "relaxed_in": "r²SCAN", "starting_structure": "a calculated one from the Materials Project"}, "values": {"filled_shells": {"Sc 3d": {"electrons_per_atom": 2.1, "centre_eV": -2.41, "lower_mark_eV": -6.5, "upper_mark_eV": -0.5}, "Co 3d": {"electrons_per_atom": 8.0, "centre_eV": -1.92, "lower_mark_eV": -3.6, "upper_mark_eV": -0.9}, "Ga 4s": {"electrons_per_atom": 1.1, "centre_eV": -6.72, "lower_mark_eV": -10.2, "upper_mark_eV": -2.7}, "Ga 4p": {"electrons_per_atom": 2.1, "centre_eV": -3.99, "lower_mark_eV": -8.8, "upper_mark_eV": -1.0}}, "states_at_the_fermi_level_per_eV_per_atom": 0.32, "mean_states_per_eV_per_atom_in_ranges_from_the_fermi_level": {"−1.5 to 0 eV": 0.46, "−0.3 to 0 eV": 0.29, "0 to 0.3 eV": 0.34, "0 to 1.5 eV": 0.4}, "shares_at_the_fermi_level_percent": {"Ga 4p": 42, "Sc 3d": 26, "Co 3d": 18, "Ga 4s": 11, "the rest": 3}, "states_at_the_fermi_level_per_eV_per_atom_of_its_element": {"Sc 3d": 0.46, "Co 3d": 0.64, "Ga 4s": 0.048, "Ga 4p": 0.19}}, "ground_state": {"method": "r²SCAN", "program": "our DFT code", "energy_above_hull_meV_per_atom": 0, "magnetic_order": "none"}, "notes_on_the_results": {"notes": ["Within 1.5 eV of the Fermi level the density of states, per eV and atom and averaged over about 0.1 eV, is highest (0.83) at the lower end of that range. Within 1.5 eV of the Fermi level it is lowest (0.27) at −0.20 eV."]}, "run_times": {"this_property": ["Our DFT code, r²SCAN single point with density of states (11 atoms, 324 k-points, 1,792-point k-mesh for the density of states): 17 s on 16 vCPUs (AMD EPYC)."]}}